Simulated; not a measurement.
{"formula": "VFeRuIr", "space_group": "Pmmm", "property": "altermagnetism and spin splitting", "method": {"name": "r²SCAN", "program": "dft", "known_error": "Its classing of a given order agreed with a second analysis for all 137 antiferromagnets in our tests, so it is as sure as the calculated order and structure."}, "notes": ["The values leave out spin–orbit coupling.", "The remaining notes are on the crystal's structure and ground state.", "r²SCAN puts the magnetic metals Cr, Fe and Co too low in energy beside many of their compounds, so one that has been made can seem unstable, most of all where that element is among its competing phases.", "r²SCAN can give a metal moments that are too large, or that the real one lacks, and can choose the wrong order."], "structure": {"cell": {"a": 3.422, "b": 3.894, "c": 3.962}, "sites": [["V", "1a", 0, 0, 0], ["Fe", "1g", 0, 0.5, 0.5], ["Ru", "1f", 0.5, 0.5, 0], ["Ir", "1d", 0.5, 0, 0.5]], "relaxed_in": "r²SCAN", "starting_structure": "a calculated one from the Alexandria database"}, "values": {"is_altermagnet": false, "largest_spin_moment_within_a_sphere_μB": 2.9}, "ground_state": {"method": "r²SCAN", "program": "dft", "energy_above_hull_meV_per_atom": 67, "magnetic_order": "antiferromagnetic"}, "notes_on_the_results": {"notes": ["In the calculated order, spins are parallel out to 3.42 Å, and opposed in all of the Fe–Fe pairs at 3.89 Å and in all at 3.96 Å. The real crystal's pattern can be another.", "It isn't an altermagnet, since a translation takes one spin's atoms to the other's, which makes the two spins' bands the same at every k-point. None of the orders that were searched is one."]}}